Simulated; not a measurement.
{"molecule": "SnCl3I", "what": "The cross section and rate for the ionisation of trichloroiodotin by electrons, with its polarisability, in the gas", "formula": "Cl3ISn", "about": "Each species is calculated as one molecule in vacuum, in its lowest form found. Molecules are chosen to fill series, and some have never been made.", "series": ["The ions of MCl3I, in the gas", "The ions of SnIX3, in the gas", "The ions of SnCl3X, in the gas", "The ions of SnClₙI, in the gas", "The ions of SnCl₄₋ₙIₙ, in the gas"], "method": {"structure": "The lowest form found of the neutral, a singlet, from starts that the learned potential OrbMol-v2 proposed. It was relaxed in ωB97X-D3(BJ), in PySCF.", "cross_section": "The binary-encounter-Bethe (BEB) model of Kim and Rudd (Phys. Rev. A 50, 3954), a formula with no fitted constant, on the binding and kinetic energies of Hartree–Fock orbitals from PySCF 2.15.1. Those are in def2-TZVP. The level with the largest share (92%) of the orbital that ωB97X-D3(BJ)'s ion lacks is moved to ωB97M-V's vertical ionisation energy, as is any that lies above that, and the others keep Hartree–Fock's energies, which are often too deep. The rates depend strongly on those levels, so they're rougher than the peak. It's the total over all the ions that a collision gives, but leaves out excitation followed by autoionisation. Orbitals of like energies are listed together. Atoms beyond Ne have that basis uncontracted, and SBKJC core potentials, after Huo and Kim (Chem. Phys. Lett. 319, 576). Ionisation from those cores is left out.", "on_G₀W₀'s_levels": "The same sum, on ωB97X-D3(BJ)'s orbitals in that basis, with their binding energies from PySCF's G₀W₀ (density-fitted, by analytic continuation), and with no level moved. Each estimates a band of the photoelectron spectrum, without spin–orbit coupling, though beyond about 20 eV a real band often breaks up into satellites. Levels that DFT puts deeper than 40 eV only keep DFT's energies, and are marked so. A level's make-up is Löwdin's, in the free atoms' orbitals.", "dipole_and_polarisability": "ωB97M-V without its VV10 term, in PySCF, with all electrons in x2c-TZVPPall and diffuse functions. The polarisability is the electronic part alone, from the dipole in small static fields."}, "checks_against_measurements": ["On 13 measured peak cross sections of main-group molecules (etchants, CO2 and halides of Si, Ga, Ge and Sn), BEB on Hartree–Fock's levels is off by a mean of 1.54 Å² (20.6%), and it misses the limits that were set beforehand (20% in values, 50% in their differences, and 85% of those with the right sign). Its mean signed error is -9.8%, and its largest is 3.71 Å². Its differences between related molecules are 38% off, and 10 of the 11 that are clearly not zero have the right sign. On those 13, BEB on G₀W₀'s levels is off by 22.7%, and misses the limits too. On 7 more (alcohols, oxides of nitrogen and C2H2), which are too few to judge, the two are off by 12.5% and 20.6%, or 16.1% and 19.5% with a rough value for SiMe4.", "The rates, and the cross sections away from the peak, aren't checked.", "On 240 measured photoelectron bands up to 20 eV, of 50 small closed-shell molecules with no metal (matched in order), G₀W₀ is off by a mean of 0.24 eV (1.6%) and at most 1.0 eV, which passes the limit of 3% that was set beforehand. On 58 measured first bands of closed shells, many with heavy atoms, G₀W₀ is off by a mean of 0.15 eV (1.3%) and at most 0.5 eV, which passes the limit of 3% that was set beforehand. Radicals' aren't checked.", "On 16 measured polarisabilities (of hydrides, halides, three metallocenes and OsO4), ωB97M-V is off by a mean of 0.31 Å³ (3.6%), which passes the limit of 6% that was set beforehand, as do its trends. It had no case like this one, so this counts as unchecked."], "vertical_ionisation_energy_eV": {"ωB97M-V": 10.37, "PBE0-D3(BJ)": 10.31, "r²SCAN-D4": 10.15, "B2GP-PLYP-D3(BJ)": 10.39, "CCSD(T)": 10.44}, "Hartree–Fock_orbitals_[binding_eV,kinetic_eV,electrons]": [[11.2, 13.7, 4, "moved to the ionisation energy"], [12.4, 19.0, 2], [13.0, 23.8, 6], [13.5, 22.3, 4], [14.4, 17.6, 2], [14.9, 20.2, 4], [18.4, 15.5, 2], [25.4, 9.9, 2], [29.8, 14.6, 4], [30.5, 12.9, 2]], "BEB_cross_section_Å²": {"12 eV": 0.603, "15 eV": 2.66, "20 eV": 7.14, "30 eV": 12.6, "50 eV": 16.5, "70 eV": 16.9, "100 eV": 15.9, "200 eV": 12.0, "500 eV": 6.76, "1000 eV": 4.02}, "its_peak": {"eV": 64, "Å²": 17.0}, "BEB_rate_coefficient_for_Maxwellian_electrons_m³_per_s": {"kT = 2 eV": {"value": 4e-16, "with_the_methods'_highest_and_lowest_ionisation_energies": [3.9e-16, 4.5e-16]}, "kT = 3 eV": {"value": 3.6e-15, "with_the_methods'_highest_and_lowest_ionisation_energies": [3.5e-15, 3.8e-15]}, "kT = 5 eV": {"value": 2.4e-14, "with_the_methods'_highest_and_lowest_ionisation_energies": [2.4e-14, 2.5e-14]}, "kT = 10 eV": {"value": 1.3e-13, "with_the_methods'_highest_and_lowest_ionisation_energies": [1.3e-13, 1.3e-13]}}, "on_G₀W₀'s_levels": {"G₀W₀_levels_[binding_eV,kinetic_eV,electrons,make-up]": [[10.8, 14.3, 4, "91% I 5p"], [11.9, 20.4, 2, "62% Cl 3p, 35% I 5p"], [12.2, 23.9, 6, "98% Cl 3p"], [12.6, 22.3, 4, "98% Cl 3p"], [13.6, 16.6, 2, "50% Cl 3p, 26% I 5p"], [14.1, 20.1, 4, "79% Cl 3p"], [17.2, 15.2, 2, "44% Cl 3p, 30% Sn 5s"], [22.2, 10.2, 2, "82% I 5s"], [25.3, 14.7, 4, "88% Cl 3s"], [26.0, 12.6, 2, "79% Cl 3s"]], "BEB_cross_section_Å²": {"12 eV": 0.401, "15 eV": 3.16, "20 eV": 8.0, "30 eV": 14.0, "50 eV": 18.1, "70 eV": 18.4, "100 eV": 17.3, "200 eV": 12.9, "500 eV": 7.23, "1000 eV": 4.29}, "its_peak": {"eV": 63, "Å²": 18.5}, "BEB_rate_coefficient_for_Maxwellian_electrons_m³_per_s": {"kT = 2 eV": 4.2e-16, "kT = 3 eV": 3.9e-15, "kT = 5 eV": 2.7e-14, "kT = 10 eV": 1.4e-13}, "agreement": "Its first level, at 10.81 eV, is 1% above ωB97M-V's vertical ionisation energy without its spin–orbit shift. Its peak is 9% above that on Hartree–Fock's levels, and its rate at kT = 3 eV is 9% above theirs."}, "in_ωB97M-V": {"dipole_moment_D": 1.42, "mean_polarisability_Å³": 17.0}, "atoms_in_ωB97X-D3(BJ)_Å": "Sn 0.000 0.000 0.000; Cl -1.501 -0.992 -1.407; Cl 2.027 0.032 -1.053; Cl -0.661 2.165 0.308; I 0.143 -1.263 2.259", "run_times": ["ωB97X-D3(BJ) relaxations of a neutral species, with its vibrations, and its single points in four functionals and with spin–orbit coupling, and its ions at that structure, its Hartree–Fock orbitals and its dipole in small fields, in PySCF (5 atoms): 482 s on 8 vCPUs (AMD EPYC).", "ωB97X-D3(BJ) single points of a neutral and its cation, with the neutral's Hartree–Fock orbitals and G0W0 levels, in PySCF (5 atoms): 133 s on 4 vCPUs (Intel Xeon)."]}